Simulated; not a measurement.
{"formula": "LuMnF6", "space_group": "I4/mmm", "property": "band gap", "method": {"name": "HSE06, without phonons or spin–orbit coupling", "program": "dft", "known_error": "In our tests on 44 magnetic insulators of 3d metals, HSE06 missed the measured gap, mostly an edge of absorption, by 0.7 eV on average, and was usually too wide."}, "notes": ["Whether the gap is direct is judged in the zone of the magnetic cell, which is twice as large as the crystal's primitive cell and folds its bands.", "Excitations within a partly filled d shell can absorb light far below this gap.", "HSE06 with spin–orbit coupling isn't set up here for magnets.", "Spin–orbit coupling, which is left out, may change this gap.", "The remaining notes are on the crystal's structure and ground state.", "r²SCAN+U can choose the wrong magnetic order, or give one to a crystal that really has none."], "structure": {"cell": {"a": 5.676, "c": 8.312}, "sites": [["Lu", "2a", 0, 0, 0], ["Mn", "2b", 0, 0, 0.5], ["F", "4e", 0, 0, 0.2517], ["F", "8h", 0.2673, 0.2673, 0]], "relaxed_in": "r²SCAN+U (U = 1.7 eV on Mn)", "starting_structure": "a calculated one from the Alexandria database"}, "values": {"band_gap_eV": 3.22, "gap_type": "indirect", "least_direct_gap_eV": 3.39, "band_gap_with_spin_orbit_eV": null, "sizes_of_the_largest_moments_within_atomic_spheres_μB": {"Mn": 3.31}}, "ground_state": {"method": "r²SCAN+U", "program": "dft", "energy_above_hull_meV_per_atom": 67, "band_gap_eV": 1.31, "magnetic_order": "antiferromagnetic"}, "run_times": {"this_property": ["HSE06 single point (16 atoms, 32 k-points, spin-polarised): 24 s on 16 vCPUs (AMD EPYC)."]}}